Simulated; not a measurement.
{"formula": "TaMnFe", "space_group": "Imma", "property": "optical response and colour of a metal", "method": {"name": "r²SCAN", "program": "dft", "known_error": "In our tests on 21 metals, its reflectance near 633 nm missed the measured one by 4 percentage points in the median, but by 19 to 28 in copper, TiN and AuAl₂, and in an earlier test by 38 in VN."}, "notes": ["The spectrum is that of independent particles, without local fields or spin–orbit coupling. The free electrons' damping isn't calculated, but taken as 0.1 eV. The transitions between bands are smeared by 0.1 eV, and their lifetimes, which would smooth peaks and dips, are left out.", "A reflectance is a flat surface's at normal incidence, and the colour is that of its mirror reflection in daylight. They and ε are means over polarisations. The film is free-standing and has that mean ε, and the sunlight is AM1.5G. The sphere is far smaller than the wavelength, and a value for a range is a mean over photon energy.", "These are the figures of the magnetic order that is given, and can change much with that order. The plasma energy and colour can be far off if the moments are false.", "The lowest plasmon is taken as the first energy at which ε₁ rises through zero with an ε₂ under 2, or under 5 if that zero is sharp. The strongest peak of energy loss can lie far higher. Over 8 eV ε₁ often grazes zero, so the plasmon can be many eV wide, and another zero could have counted. Its energy hasn't been tested against measurement.", "The remaining notes are on the crystal's structure and ground state.", "r²SCAN puts the magnetic metals Cr, Fe and Co too low in energy beside many of their compounds, so one that has been made can seem unstable, most of all where that element is among its competing phases.", "r²SCAN can give a metal moments that are too large, or that the real one lacks, and can choose the wrong order."], "values": {"unscreened_plasma_energy_of_free_electrons_eV": 3.43, "least_unscreened_plasma_energy_over_polarisations_eV": 3.17, "polarisation_of_plasmon_and_onset": "along b", "lowest_plasmon_eV": 20.47, "interband_onset_eV": null, "reflectance_percent": {"450 nm": 55, "550 nm": 61, "633 nm": 63, "650 nm": 63}, "permittivity_at_633_nm": {"ε1": -1.4, "ε2": 34}, "interband_ε2": {"0.5 eV": 33, "0.75 eV": 27, "1 eV": 41, "1.25 eV": 46, "1.5 eV": 42, "2 eV": 33, "3 eV": 19, "5 eV": 11}, "plasmonic_quality_−ε1/ε2_at_633_nm": 0.04, "colour_CIELAB": {"L*": 82, "a*": -1, "b*": 5, "C*": 5}, "sunlight_absorbed_by_an_opaque_piece_percent": 39, "daylight_through_a_10_nm_film_percent": 14, "width_of_hyperbolic_range_eV": 0.0, "absorption_of_a_small_sphere_in_water_um2_per_um3": {"400 to 700 nm": 11, "700 to 1350 nm": 2.8}, "mean_interband_ε2_from_800_to_2500_nm": 38}, "structure": {"cell": {"a": 4.939, "b": 4.801, "c": 6.871}, "sites": [["Ta", "4e", 0, 0.25, 0.6262], ["Mn", "4c", 0.25, 0.25, 0.25], ["Fe", "4a", 0, 0, 0]], "relaxed_in": "r²SCAN", "starting_structure": "a calculated one from the Alexandria database"}, "ground_state": {"method": "r²SCAN", "program": "dft", "energy_above_hull_meV_per_atom": 30, "magnetic_order": "ferromagnetic"}, "notes_on_the_results": {"notes": ["The free electrons' plasma energy is 3.43 eV (3.4 along a, 3.7 along b and 3.2 along c). The plasmon is given for light polarised along b, where the crystal conducts best. That polarisation's ε₁ first rises through zero at 0.62 eV, but with an ε₂ of 32 that is too damped to count as a plasmon. The lowest zero that is sharp, or has little loss, is the plasmon at 20.47 eV.", "Up to 8 eV, the mean ε₂ of the transitions between bands has a local peak of 46 at 1.3 eV. For light polarised along b, the ε₂ of the transitions between bands is already over 1 at 0.3 eV, the lowest energy that is looked at, so no onset is given. A clear window, in which it stays under 1 just above the plasmon, is looked for only where the plasmon lies under 5 eV.", "At 633 nm, by axis, ε is −3.9 + 32i along a, 0.85 + 35i along b and −1.2 + 36i along c.", "The absorption of a small sphere of it in water has no strong, clear peak between 0.5 and 5 eV, but rises to 49 μm² per μm³ by 5 eV. The sphere's plasmon needs ε₁ near −3.5 and a small ε₂.", "From 3.80 eV to 4.14 eV, ε₁ is negative for one polarisation and positive for another, and that is the widest of several such stretches. But to count as hyperbolic it has to be larger in size than ε₂ in both, and no such range is 0.05 eV wide. Within that stretch it comes nearest at 4.00 eV, where ε is 0.99 + 15i along a, −0.84 + 17i along b and −1.8 + 17i along c."]}, "run_times": {"this_property": ["r²SCAN single point with independent-particle optics (6 atoms, 10×10×10 k-mesh, 104 bands, k·p interpolation between the k-points, spin-polarised): 2.9 min on 4 vCPUs (AMD EPYC)."]}}